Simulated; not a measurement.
{"formula": "BaMgBiF", "space_group": "P4/nmm", "property": "point defect", "of": {"defect": "C on Bi's site"}, "method": {"name": "r²SCAN+rVV10 supercell at one k-point, searched from several starting structures in PBEsol, corrected for its size, and set against HSE06's band edges", "program": "VASP 6.6.1, with our DFT code for the band edges and the permittivity, and pydefect 0.10.1 for the correction", "known_error": "Twenty-four acceptors' levels were 0.26 eV from measured ones on average, and mostly too deep; formation energies were 0.5 eV off for Schottky and Frenkel pairs, nearly all in halides, and a like calculation of neutral oxygen vacancies was 0.8 eV off."}, "notes": ["Charges from +1 to −1 were calculated, in a supercell of 48 atoms whose images lie 10.4 Å apart. There, at one mean-value k-point, away from Γ, VASP relaxed nine defect structures with PBEsol, and then, with r²SCAN+rVV10, the best at each charge that the defect held. A relaxation stops, often at its first step in the second functional, once it is predicted to gain under 4 meV more in the first or 8 meV in the second, and that gain is counted. One that runs out of steps may have up to 50 meV left. The size correction (after Kumagai and Oba) uses a static permittivity of 14.4 to 15.7 by axis.", "F₂ is taken as no richer than at 1000 K and 1 bar, and all else is at 0 K.", "The remaining notes are on the crystal's structure and ground state.", "Without spin–orbit coupling, the gap in r²SCAN+rVV10 of a compound of Pb, Bi or Po can be far wider than the real one, as it is in PbTe and Bi₂Te₃.", "With spin–orbit coupling a gap in r²SCAN+rVV10 is usually too narrow, so it needn't be nearer the real one than the gap without."], "caution": "Some of these results are doubtful; see the notes after them.", "values": {"host_band_gap_eV": 1.5, "stable_charges": [0, -1], "transition_levels": [{"charges": "0/-1", "above_valence_band_eV": 0.69, "below_conduction_band_eV": 0.81}], "formation_energy_with_fermi_level_at_valence_band_top_eV": {"+1": 2.87, "0": 2.24, "-1": 2.93}, "formation_energy_with_fermi_level_in_mid_gap_eV": 2.18, "growth_for_these_energies": {"favours_the_defect": "most", "chemical_potentials_from_elements_at_0_K_eV": {"C": -0.04, "Bi": -1.71}, "in_equilibrium_with": ["elemental Mg", "solid BaC₆ from the Materials Project", "solid BaF₂ from the Materials Project", "solid Ba₅Bi₃F from Alexandria"]}, "unpaired_electrons": {"0": 1, "-1": 0}, "capture_of_a_carrier": {"charge_before": 0, "captures": "electron", "zero_phonon_line_eV": 0.81, "relaxation_energy_eV": 0.29, "mean_phonon_energy_meV": 30, "huang_rhys_factor": 9.8, "classical_barrier_to_nonradiative_capture_eV": 0.23, "emission_peak_if_radiative_eV": 0.51, "emission_width_at_300_K_eV": 0.31}}, "structure": {"origin_choice": 2, "cell": {"a": 4.656, "c": 9.748}, "sites": [["Ba", "2c", 0.25, 0.25, 0.3655], ["Mg", "2a", 0.75, 0.25, 0], ["Bi", "2c", 0.25, 0.25, 0.8156], ["F", "2b", 0.75, 0.25, 0.5]], "relaxed_in": "r²SCAN+rVV10", "starting_structure": "a calculated one, made by putting other elements into a structure from the Materials Project or the Crystallography Open Database and relaxing it with the learned potential PET-OMat"}, "ground_state": {"method": "r²SCAN+rVV10", "program": "our DFT code", "energy_above_hull_meV_per_atom": 0, "magnetic_order": "none"}, "notes_on_the_results": {"notes": ["Aligned by the mean electrostatic potential, HSE06's valence-band top lies 0.17 eV below r²SCAN+rVV10's, and its conduction-band bottom 0.04 eV above r²SCAN+rVV10's, whose gap is 1.29 eV with the supercell's settings. These values leave out spin–orbit coupling, which narrows the ground state's gap by 0.56 eV. Unless it is said below, a deep level stays put while those edges move, so its depth changes by that edge's shift.", "At a charge of −1, it has 4 Mg at 2.17 Å, where Bi had 4 Mg at 2.94 Å and 4 Ba at 3.74 Å (of which 4 Ba are now 4.21 to 4.23 Å away), and lies 0.9 Å off the site. At a charge of 0, with one unpaired electron and 61% of the atoms' spin on one C, it has 4 Mg at 2.20 Å, where Bi had 4 Mg at 2.94 Å and 4 Ba at 3.74 Å (of which 4 Ba are now 4.35 Å away), and lies 1.1 Å off the site.", "At a charge of 0 the defect can capture an electron from the conduction-band bottom, which frees 0.81 eV. The atoms then move, by 2.4 amu^½ Å in mass-weighted distance, and give 0.29 eV to phonons, so the emission peaks at 0.51 eV. Of that relaxation, 0.14 eV is the correction for the cell's size, mostly for the ions' polarisation beyond it. The motion and its forces are only those within the cell. By the forces that set off that motion, the phonons' mean energy is 30 meV, and so the Huang–Rhys factor is 9.8. That makes the band 0.22 eV wide at half its height in the cold, and 0.31 eV at 300 K. The two states' parabolas cross 0.23 eV up, which is the classical barrier to capture without light. Any error in HSE06's gap passes into these energies. Stiff modes rule the phonons' mean energy, so the Huang–Rhys factor is a lower bound. In our tests in GaN, this method's emission peaks were 0.15 to 0.9 eV too low.", "At a charge of +1, where it isn't stable, the last carriers may be the band's own, which only so small a cell holds near the defect. Only the nearest neighbours are listed, so longer bonds may be left out."]}, "run_times": {"this_property": ["Our DFT code, r²SCAN single point, 2 runs (8 atoms): 9 s (75 k-points) and 16 s (192 k-points) on 4 vCPUs (AMD EPYC).", "Our DFT code, r²SCAN single point with band energies, 2 runs (8 atoms, 75 k-points): 7 s (bands at 3 k-points) and 25 s (bands at 58 k-points) on 4 vCPUs (AMD EPYC).", "Our DFT code, HSE06 single point (8 atoms, 64 k-points): 24 s on 16 vCPUs (AMD EPYC).", "Our DFT code, r²SCAN single point with band energies (8 atoms, 147 k-points, bands at 4 k-points): 11 s on 4 vCPUs (AMD EPYC).", "Our DFT code, r²SCAN DFPT Γ-point phonons, permittivity and Born charges with their ground state (8 atoms, 100 k-points, 500-point k-mesh for the density and further k-points of its own for the field's response): 59 s on 16 vCPUs (AMD EPYC).", "pydefect, finite-size charge corrections, 11 runs: 2 to 3 s each on 4 vCPUs (Intel Xeon), summing to 23 s.", "Its runs, timed or not, include those on the perfect crystal, and any on an element, but not those behind its hull of competing phases."]}}